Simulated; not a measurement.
{"series": "Guests put into the same voids of amorphous Ta₃₉Al₁₄N₄₇, in which only the guest changes", "guest": "Re", "host": "amorphous Ta₃₉Al₁₄N₄₇", "what": "One extra Re atom, put in turn into each cell's roomiest void and the roomiest that lies 4.5 Å or more from that, and the lowest way that was found out of the place in which it comes to rest. That can be the site of a host atom, which it has pushed away. These are single hops, often uphill or with neighbours moving too, and not a path across the film.", "method": "Plane-wave PAW DFT in our DFT code, in neutral cells at the host's own lattice, with a Gaussian smearing of 0.1 eV and no vibrational terms. r²SCAN relaxed the atoms to about 0.025 eV/Å, and ran climbing-image elastic bands to 0.06, at the one k-point (¼, ¼, ¼) and without the program's default test that a top has only one unstable direction. Its energies are single points with a search for lower electronic states, on a shifted 2×2×2 mesh, with a smooth cutoff centred on 510 eV, and are extrapolated to no smearing. PBEsol and RPBE have the same structures, scaled to the host's volume in that functional, with no relaxation or search of their own, so a very low barrier can come out negative. They start from r²SCAN's state, or for a foreign guest from V to Ni afresh, with a moment on it.", "search": "The learned potential PET-MAD-S 1.6 let the guest fall, up to six times, to any lower state that it found within 2 Å or behind a barrier under 0.3 eV. It then pulled it in up to 16 directions until it rested in a well 2 Å or more away, and relaxed up to six of those paths. r²SCAN ran up to four of the lowest. From r²SCAN's start, another learned potential then made bands to up to 32 points around the guest, and r²SCAN ran up to three of the lowest. Where r²SCAN met a lower start, both searches proposed again from there, for up to six rounds in all. r²SCAN's lowest band from the last start that moves the guest 1.8 Å or more is given, with any that ends in a well preferred.", "definitions": "The solution energy is the cell's with the guest, less the host's and that of an atom of the guest's element. Where the host relaxed to a lower state once the guest was taken out, that state is the reference (host_settled_by_eV). The barrier is the path's top over its start, and the top over the element is the sum of those two. Any settling of the glass along the path counts in its top and end. An element's reference is its crystal, relaxed in each functional: hexagonal close-packed Re. A rate is (kT/h) exp(−barrier/kT), with that prefactor assumed, for a guest that is already at the start. It ignores the hop back, and so is no rate of diffusion. Neighbours lie within 0.45 Å of the sum of the two covalent radii. Charges and volumes are Bader's, and are null where the program warned of unstable basins at or beside the guest, and for Be, whose charges proved erratic. Moments are Hirshfeld's, and in a host that is otherwise no magnet a small one on the cell alone may be an artefact. atoms_near lists those within 3.6 Å of the guest, by their x, y and z from it in Å. band is at the one k-point, and gives each image's distance of the guest from its start in Å, and its energy in eV. Of the other bands, an unfinished one was usually stopped as too high, so its top is no saddle, and one to no well ends under 0.05 eV below its top. band's_warnings are the program's own codes. estimated_change_at_a_relaxed_volume_eV comes from the pressures and the bulk modulus, and isn't included in any value.", "lab_check": "This missed its check. It rests on three loose measurements of Cu's activation energy, with a mark of 25% on average. The last probably includes the energy of solution, and our mean top over the element is 58% under it. We found no value that we could use for amorphous Ta–N, Ta–Si–N, Ti–Si–N, W–N or a carbide. In 32 scored cases in metallic glasses the same barrier was on average 53% off, and too low in all. So these single hops' barriers and rates shouldn't be taken for those of long-range diffusion. No solution energy was checked.", "known_errors": "Sites differ, so in nitrides and carbides a case's mean solution energy has a standard error of about 0.24 eV (34% of its typical size), and its mean barrier one of 0.23 eV (18%). In other hosts those are 0.16 eV (26%) and 0.18 eV (16%). A missed path leaves a barrier too high, and a missed site leaves a solution energy too high and usually its barrier too low. A settling of the glass that no run exposed counts as binding, and leaves a solution energy too low. The later rounds of the search lowered the first round's top by over 0.1 eV in 161 of 791 voids. In 5% of hops the motion across the top is chiefly the host's, so the barrier of the guest's own step may differ. In 15 cases, a search twice as hard from another seed moved 90 solution energies by a mean of 0.24 eV (31% of their mean size): 22 down and 14 up by over 0.1 eV, and at worst by 2.0. It moved 88 barriers by a mean of 0.29 eV (22% of their mean size): 22 down and 24 up by over 0.1 eV, and at worst by 2.5. It moved those 15 cases' mean barriers by a mean of 0.16 eV (12% of their mean size). Going from the one k-point to the mesh moved 1309 barriers of voids and vacancies by a mean of 0.05 eV (5% of their mean size), and a 3×3×3 mesh then moved 16 voids' barriers by a mean of 0.02 eV (1% of their mean size). VASP's r²SCAN, on the same structures, differed from 23 barriers by a mean of 0.005 eV (0.5% of their mean size). The test of a top's order left 13 voids' barriers unchanged, 12 of them in metallic glasses. Three more, in trial cells of nitrides, gave no comparison, as the repeat found a lower start. No larger cell was tried.", "the_host": {"cells": "3 periodic cells with no surface, chosen from four or five for a low energy and no strong Bragg peak, though so small a cell can be partly ordered or demixed. Learned potentials quenched them from the melt (NEP89, under 1 GPa, at about 500 and 600 K/ps; PET-MAD-S 1.6 at about 200 K/ps), with springs to keep hot anions from pairing. The learned PET-MAD-S 1.6 annealed each briefly and kept whichever of 430 or more local disturbances, swaps of unlike atoms among them, lowered it, and r²SCAN relaxed it to about zero stress. Such a glass can still settle further, and a deposited film can be more porous, less pure or crystalline.", "atoms_in_a_cell": {"Al": 16, "N": 52, "Ta": 44}, "in_r²SCAN_without_spin": {"density_g_cm3": 11.05, "one_cell's_rough_bulk_modulus_GPa": 220, "states_at_the_Fermi_level_per_eV_and_atom": 0.23}}, "over_the_voids": {"solution_energy_eV": {"count": 6, "mean": {"r²SCAN": 2.44, "PBEsol": 2.08, "RPBE": 2.3}, "r²SCAN's_range": [0.91, 4.08], "r²SCAN's_standard_error": 0.42, "methods'_agreement_beyond_0.05_eV": {"on_each_member's_sign": {"agree": 6, "disagree": 0}, "on_each_pair's_order": {"agree": 13, "disagree": 1, "too_close_to_tell": 1}}}, "barrier_eV": {"count": 6, "mean": {"r²SCAN": 1.37, "RPBE": 1.24}, "r²SCAN's_range": [0.55, 2.21], "r²SCAN's_standard_error": 0.28, "methods'_agreement_beyond_0.05_eV": {"on_each_member's_sign": {"agree": 6, "disagree": 0}, "on_each_pair's_order": {"agree": 12, "disagree": 2, "too_close_to_tell": 1}}}, "top_over_the_element_eV": {"count": 6, "mean": {"r²SCAN": 3.81, "PBEsol": 3.5, "RPBE": 3.54}, "r²SCAN's_range": [1.47, 5.35], "r²SCAN's_standard_error": 0.56, "methods'_agreement_beyond_0.05_eV": {"on_each_member's_sign": {"agree": 6, "disagree": 0}, "on_each_pair's_order": {"agree": 15, "disagree": 0}}}}, "voids": [{"cell": 1, "solution_energy_eV": {"r²SCAN": 2.39, "PBEsol": 2.13, "RPBE": 2.11}, "barrier_eV": {"r²SCAN": 2.14, "PBEsol": 2.33, "RPBE": 2.11}, "top_over_the_element_eV": {"r²SCAN": 4.53, "PBEsol": 4.46, "RPBE": 4.22}, "end_over_start_eV": {"r²SCAN": 0.72, "PBEsol": 1.17, "RPBE": 0.87}, "log10_of_the_hop's_rate_per_s": {"100 °C": {"r²SCAN": -16.0, "PBEsol": -18.5, "RPBE": -15.6, "spread": 2.9}, "400 °C": {"r²SCAN": -2.9, "PBEsol": -4.3, "RPBE": -2.6, "spread": 1.7}}, "in_r²SCAN": {"start's_distance_from_the_void_Å": 2.2, "at_the_start": {"neighbours": {"Al": {"count": 2, "shortest_Å": 2.7, "mean_Å": 2.8}, "N": {"count": 3, "shortest_Å": 2.01, "mean_Å": 2.1}, "Ta": {"count": 6, "shortest_Å": 2.52, "mean_Å": 2.91}}, "charge_e": -0.22, "volume_Å³": 19.5, "moment_μB": 0.0, "atoms_near": "N -0.11 1.95 -0.50; N -1.10 -1.59 0.63; N 1.53 0.07 1.66; Ta 0.69 -1.05 -2.19; Ta 0.25 -1.51 2.19; Al 2.69 -0.16 0.09; Ta -1.51 1.18 -2.06; Ta -2.44 -1.13 -0.91; Al -1.26 2.50 0.76; Ta 1.35 2.01 -1.76; N -0.50 2.29 2.48; N 2.96 1.72 -0.29; N -0.98 -2.03 -2.67; N 1.98 0.32 -2.91; N 1.98 -2.38 -1.74; Ta -2.59 -1.33 2.11"}, "host_atoms_displaced_over_1_Å_at_the_start": {"N": 1, "Ta": 3}, "rise_in_the_cell's_pressure_on_insertion_GPa": 3.28, "estimated_change_at_a_relaxed_volume_eV": {"solution_energy": -0.19, "barrier": -0.05}, "at_the_top": {"neighbours": {"Al": {"count": 1, "shortest_Å": 2.65, "mean_Å": 2.65}, "N": {"count": 2, "shortest_Å": 2.08, "mean_Å": 2.13}, "Ta": {"count": 6, "shortest_Å": 2.48, "mean_Å": 2.92}}, "charge_e": -0.12, "volume_Å³": 18.9, "moment_μB": 0.6, "cell's_moment_μB": 1.0, "moment's_size_in_each_method_μB": {"r²SCAN": 0.6, "PBEsol": 0.0, "RPBE": 0.1}, "atoms_near": "N 1.61 -0.43 -1.24; N 1.24 0.57 1.71; Ta -2.43 0.09 -0.50; Ta -0.46 -0.22 2.51; Al 2.61 0.32 0.30; Ta -0.17 -0.33 -2.64; N -0.15 2.81 -0.03; Ta -0.94 -2.63 -1.28; N 0.54 -3.04 0.09; N -1.90 0.79 -2.35; N -2.40 -2.02 0.17; N -2.76 0.59 1.57; Ta -1.01 -2.74 1.61; Ta -1.44 2.73 -1.46"}, "moving_most_across_the_top": "the guest", "at_the_end": {"neighbours": {"Al": {"count": 2, "shortest_Å": 2.66, "mean_Å": 2.86}, "N": {"count": 3, "shortest_Å": 2.08, "mean_Å": 2.18}, "Ta": {"count": 6, "shortest_Å": 2.54, "mean_Å": 2.92}}, "charge_e": -0.16, "volume_Å³": 19.1, "moment_μB": 0.0}, "jump_Å": 2.69, "neighbours_left_behind": 7, "other_atoms_that_moved_over_1_Å": ["Al 2.6", "N 1.1", "N 1.1", "N 1.0"], "band": [[0.0, 0.0], [0.1, 0.19], [0.2, 0.45], [0.8, 1.26], [1.2, 1.3], [1.2, 1.84], [1.2, 1.02], [1.5, 1.19], [2.2, 2.24], [2.7, 1.0], [2.7, 0.78]], "other_bands'_tops_eV": ["2.26", "2.68 (unfinished)", "3.48 (unfinished)"], "moved_with_spin": false, "rise_in_the_cell's_pressure_from_start_to_top_GPa": 0.42}}, {"cell": 1, "solution_energy_eV": {"r²SCAN": 4.08, "PBEsol": 3.61, "RPBE": 3.83}, "barrier_eV": {"r²SCAN": 1.27, "RPBE": 1.18}, "top_over_the_element_eV": {"r²SCAN": 5.35, "PBEsol": 5.03, "RPBE": 5.01}, "end_over_start_eV": {"r²SCAN": -0.06, "PBEsol": 0.07, "RPBE": -0.1}, "log10_of_the_hop's_rate_per_s": {"100 °C": {"r²SCAN": -4.3, "PBEsol": -6.2, "RPBE": -3.1, "spread": 3.1}, "400 °C": {"r²SCAN": 3.6, "PBEsol": 2.5, "RPBE": 4.3, "spread": 1.8}}, "in_r²SCAN": {"start's_distance_from_the_void_Å": 0.7, "at_the_start": {"neighbours": {"Al": {"count": 3, "shortest_Å": 2.68, "mean_Å": 2.74}, "N": {"count": 3, "shortest_Å": 1.91, "mean_Å": 2.07}, "Ta": {"count": 4, "shortest_Å": 2.56, "mean_Å": 2.69}}, "charge_e": -0.11, "volume_Å³": 17.8, "moment_μB": 0.0, "atoms_near": "N -0.76 0.45 1.70; N -0.83 -1.79 -0.72; N 1.89 -0.73 -0.85; Ta 1.29 -0.30 2.19; Ta 2.09 1.43 -0.38; Ta -1.60 -1.48 1.54; Al -0.89 2.27 -1.10; Al 0.94 -2.30 -1.13; Al -1.96 -0.69 -1.90; Ta -0.24 2.47 1.61; N 0.57 2.08 -2.29; N -2.38 1.21 -1.70; N 0.37 -2.42 2.03; N 2.82 0.85 1.49; N -3.24 -0.33 0.87; Al -3.20 1.31 0.01; N -2.11 2.68 0.72"}, "host_atoms_displaced_over_1_Å_at_the_start": {}, "rise_in_the_cell's_pressure_on_insertion_GPa": 2.36, "estimated_change_at_a_relaxed_volume_eV": {"solution_energy": -0.09, "barrier": -0.1}, "at_the_top": {"neighbours": {"Al": {"count": 4, "shortest_Å": 2.52, "mean_Å": 2.94}, "N": {"count": 4, "shortest_Å": 2.03, "mean_Å": 2.29}, "Ta": {"count": 4, "shortest_Å": 2.35, "mean_Å": 2.81}}, "charge_e": 0.03, "volume_Å³": 18.0, "moment_μB": 0.5, "cell's_moment_μB": 0.8, "moment's_size_in_each_method_μB": {"r²SCAN": 0.5, "PBEsol": 0.0, "RPBE": 0.0}, "atoms_near": "N -0.85 -0.20 1.84; N -0.11 1.09 -1.82; N 1.55 -1.70 0.35; Ta 1.92 1.19 0.63; Al -1.60 1.76 -0.84; N -1.28 -2.31 -0.35; Ta -0.73 1.98 1.79; Ta 1.03 -1.13 2.37; Al 0.51 -2.87 -0.59; Al 1.63 0.88 -2.50; Al -2.38 -1.37 -1.58; N 0.89 2.99 0.82; N -2.91 0.50 -1.43; Ta -1.92 -1.98 1.83; N 2.65 0.05 2.15; Al -0.81 0.24 -3.31; N -2.67 2.06 0.94"}, "moving_most_across_the_top": "the guest", "at_the_end": {"neighbours": {"Al": {"count": 4, "shortest_Å": 2.49, "mean_Å": 2.75}, "N": {"count": 3, "shortest_Å": 2.11, "mean_Å": 2.15}, "Ta": {"count": 3, "shortest_Å": 2.49, "mean_Å": 2.51}}, "charge_e": null, "moment_μB": 0.0}, "jump_Å": 3.01, "neighbours_left_behind": 7, "other_atoms_that_moved_over_1_Å": ["Al 1.1"], "band": [[0.0, 0.0], [0.1, 0.09], [0.2, 0.02], [0.4, 0.77], [0.9], [1.2, 1.2], [1.9, 1.13], [2.4, 0.8], [2.6, 0.72], [3.0, 0.31], [3.0, 0.07]], "other_bands'_tops_eV": ["1.83", "2.17", "2.18", "2.32 (unfinished)", "2.56 (unfinished)"], "moved_with_spin": false, "rise_in_the_cell's_pressure_from_start_to_top_GPa": 0.92}}, {"cell": 2, "solution_energy_eV": {"r²SCAN": 0.91, "PBEsol": 0.64, "RPBE": 0.75}, "barrier_eV": {"r²SCAN": 0.55, "PBEsol": 0.76, "RPBE": 0.59}, "top_over_the_element_eV": {"r²SCAN": 1.47, "PBEsol": 1.4, "RPBE": 1.34}, "end_over_start_eV": {"r²SCAN": 0.07, "PBEsol": 0.47, "RPBE": 0.32}, "log10_of_the_hop's_rate_per_s": {"100 °C": {"r²SCAN": 5.4, "PBEsol": 2.7, "RPBE": 4.9, "spread": 2.7}, "400 °C": {"r²SCAN": 9.0, "PBEsol": 7.5, "RPBE": 8.7, "spread": 1.5}}, "in_r²SCAN": {"start's_distance_from_the_void_Å": 2.6, "at_the_start": {"neighbours": {"Al": {"count": 1, "shortest_Å": 2.39, "mean_Å": 2.39}, "N": {"count": 2, "shortest_Å": 2.06, "mean_Å": 2.12}, "Ta": {"count": 8, "shortest_Å": 2.61, "mean_Å": 2.97}}, "charge_e": -1.13, "volume_Å³": 22.0, "moment_μB": 0.0, "atoms_near": "N -1.82 -0.93 0.27; N 0.74 -1.93 0.67; Al -0.06 -0.11 -2.39; Ta 1.11 2.04 1.20; Ta 1.14 -0.71 2.32; Ta 2.43 0.59 -0.98; Ta -2.67 0.37 -1.33; Ta -1.58 -2.30 -1.17; Ta -0.02 2.62 -1.52; Ta 1.37 -2.24 -1.62; N -0.56 -1.30 3.10; N 0.85 1.32 3.04; Al -2.27 2.59 0.20; N 3.19 1.13 0.75; N -0.62 3.44 0.66"}, "host_atoms_displaced_over_1_Å_at_the_start": {"N": 3, "Ta": 1}, "rise_in_the_cell's_pressure_on_insertion_GPa": 1.43, "estimated_change_at_a_relaxed_volume_eV": {"solution_energy": -0.02, "barrier": -0.02}, "at_the_top": {"neighbours": {"Al": {"count": 2, "shortest_Å": 2.7, "mean_Å": 2.7}, "N": {"count": 2, "shortest_Å": 1.98, "mean_Å": 2.06}, "Ta": {"count": 8, "shortest_Å": 2.68, "mean_Å": 2.99}}, "charge_e": -0.77, "volume_Å³": 21.0, "moment_μB": 0.0, "atoms_near": "N 0.33 -1.92 0.35; N -2.03 0.67 0.18; Ta -1.82 0.15 -1.96; Al -1.08 2.44 -0.36; Ta 1.82 1.83 0.77; Al 0.93 -0.54 -2.48; Ta 2.13 -0.97 1.36; Ta -2.18 -1.40 0.87; Ta -0.44 -2.65 -1.46; N -0.98 2.14 -2.23; Ta 1.21 2.33 -1.92; Ta -2.22 1.12 2.22; Ta 3.17 0.16 -1.30; N 2.00 0.98 2.63; N 1.02 -1.80 2.82; N 0.54 3.50 0.07"}, "moving_most_across_the_top": "the guest", "at_the_end": {"neighbours": {"N": {"count": 2, "shortest_Å": 2.06, "mean_Å": 2.11}, "Ta": {"count": 7, "shortest_Å": 2.37, "mean_Å": 2.89}}, "charge_e": -0.35, "volume_Å³": 21.1, "moment_μB": 0.0}, "jump_Å": 2.23, "neighbours_left_behind": 6, "other_atoms_that_moved_over_1_Å": ["N 1.5", "N 1.4"], "band": [[0.0, 0.0], [0.1, 0.04], [0.8, 0.58], [1.4, 0.7], [1.7, 0.57], [2.0, 0.58], [2.2, 0.16]], "other_bands'_tops_eV": ["1.90", "2.24 (unfinished)", "2.61 (unfinished)", "4.25 (unfinished)", "1.91 (unfinished)"], "moved_with_spin": false, "rise_in_the_cell's_pressure_from_start_to_top_GPa": 0.46}}, {"cell": 2, "solution_energy_eV": {"r²SCAN": 2.2, "PBEsol": 1.82, "RPBE": 2.11}, "barrier_eV": {"r²SCAN": 2.21, "PBEsol": 2.13, "RPBE": 1.9}, "top_over_the_element_eV": {"r²SCAN": 4.42, "PBEsol": 3.94, "RPBE": 4.01}, "end_over_start_eV": {"r²SCAN": 0.12, "PBEsol": 0.34, "RPBE": 0.03}, "log10_of_the_hop's_rate_per_s": {"100 °C": {"r²SCAN": -17.0, "PBEsol": -15.8, "RPBE": -12.8, "spread": 4.2}, "400 °C": {"r²SCAN": -3.4, "PBEsol": -2.8, "RPBE": -1.1, "spread": 2.3}}, "in_r²SCAN": {"start's_distance_from_the_void_Å": 2.9, "at_the_start": {"neighbours": {"N": {"count": 3, "shortest_Å": 2.01, "mean_Å": 2.08}, "Ta": {"count": 7, "shortest_Å": 2.45, "mean_Å": 2.84}}, "charge_e": 0.17, "volume_Å³": 16.9, "moment_μB": 0.0, "atoms_near": "N 0.57 0.33 1.91; N -1.31 1.58 -0.37; N -0.80 -1.03 -1.70; Ta 2.08 0.97 -0.87; Ta 1.30 -1.79 -1.37; Ta -0.84 1.07 -2.44; Ta -0.79 -1.38 2.30; Ta 2.20 -1.09 1.46; N -2.51 -1.41 0.70; Ta -1.18 2.21 1.62; N -2.07 0.38 2.31; Al -2.53 -1.59 -1.22; N 3.06 0.73 0.95; N 1.05 1.52 -2.76; Ta -3.33 0.58 0.50; N 2.07 -2.79 0.16; N 2.83 -0.61 -2.02; N 1.64 3.05 -0.90"}, "host_atoms_displaced_over_1_Å_at_the_start": {"N": 3, "Ta": 1}, "rise_in_the_cell's_pressure_on_insertion_GPa": 1.36, "estimated_change_at_a_relaxed_volume_eV": {"solution_energy": -0.01, "barrier": -0.06}, "at_the_top": {"neighbours": {"Al": {"count": 1, "shortest_Å": 3.16, "mean_Å": 3.16}, "N": {"count": 3, "shortest_Å": 2.01, "mean_Å": 2.12}, "Ta": {"count": 8, "shortest_Å": 2.6, "mean_Å": 3.0}}, "charge_e": 0.31, "volume_Å³": 17.1, "moment_μB": 0.0, "atoms_near": "N 0.99 -0.56 1.66; N -0.55 1.77 -1.14; N -0.33 -1.55 -1.49; Ta 2.48 0.39 -0.69; Ta -0.24 0.40 -2.59; Ta -0.69 1.70 2.00; Ta -2.86 0.00 0.82; N -2.10 -1.93 0.91; N -1.57 -0.18 2.59; Ta 1.77 -2.14 -1.24; Al -2.09 -2.12 -1.04; Ta -0.24 -1.80 2.64; N 1.66 1.10 -2.55; Ta 0.45 3.20 -0.25; N 2.24 2.58 -0.62"}, "moving_most_across_the_top": "N, 2.0 Å from the guest", "at_the_end": {"neighbours": {"Al": {"count": 1, "shortest_Å": 2.49, "mean_Å": 2.49}, "N": {"count": 2, "shortest_Å": 2.14, "mean_Å": 2.18}, "Ta": {"count": 7, "shortest_Å": 2.56, "mean_Å": 2.74}}, "charge_e": -1.25, "volume_Å³": 21.3, "moment_μB": 0.0}, "jump_Å": 2.86, "neighbours_left_behind": 5, "other_atoms_that_moved_over_1_Å": ["N 2.7", "N 2.0", "Ta 1.2", "N 1.0"], "band": [[0.0, 0.0], [0.1, 0.69], [0.2, 0.36], [0.3, 0.78], [0.8, 2.15], [1.0, 1.39], [1.0, 1.28], [1.3, 1.3], [1.8, 1.87], [2.7, 0.39], [2.9, 0.03]], "other_bands'_tops_eV": ["2.23", "2.46 (unfinished)", "3.86 (unfinished)", "3.86 (unfinished)", "4.20 (unfinished)"], "moved_with_spin": false, "rise_in_the_cell's_pressure_from_start_to_top_GPa": 1.01}}, {"cell": 3, "doubts": ["Some of these results are doubtful; see the notes after them."], "solution_energy_eV": {"r²SCAN": 2.78, "PBEsol": 2.42, "RPBE": 2.78}, "barrier_eV": {"r²SCAN": 1.24, "PBEsol": 1.3, "RPBE": 1.03}, "top_over_the_element_eV": {"r²SCAN": 4.02, "PBEsol": 3.72, "RPBE": 3.81}, "end_over_start_eV": {"r²SCAN": 1.19, "PBEsol": 1.3, "RPBE": 0.98}, "log10_of_the_hop's_rate_per_s": {"100 °C": {"r²SCAN": -3.8, "PBEsol": -4.7, "RPBE": -1.0, "spread": 3.7}, "400 °C": {"r²SCAN": 3.9, "PBEsol": 3.4, "RPBE": 5.4, "spread": 2.0}}, "in_r²SCAN": {"start's_distance_from_the_void_Å": 0.6, "at_the_start": {"neighbours": {"Al": {"count": 1, "shortest_Å": 2.81, "mean_Å": 2.81}, "N": {"count": 3, "shortest_Å": 2.03, "mean_Å": 2.07}, "Ta": {"count": 7, "shortest_Å": 2.62, "mean_Å": 2.85}}, "charge_e": -0.07, "volume_Å³": 18.2, "moment_μB": 0.0}, "host_atoms_displaced_over_1_Å_at_the_start": {"N": 4}, "rise_in_the_cell's_pressure_on_insertion_GPa": 1.26, "estimated_change_at_a_relaxed_volume_eV": {"solution_energy": -0.03, "barrier": -0.07}, "at_the_top": {"neighbours": {"Al": {"count": 1, "shortest_Å": 2.56, "mean_Å": 2.56}, "N": {"count": 2, "shortest_Å": 2.14, "mean_Å": 2.14}, "Ta": {"count": 6, "shortest_Å": 2.55, "mean_Å": 2.82}}, "charge_e": -0.55, "volume_Å³": 20.9, "moment_μB": 0.0}, "moving_most_across_the_top": "the guest", "at_the_end": {"neighbours": {"Al": {"count": 1, "shortest_Å": 2.49, "mean_Å": 2.49}, "N": {"count": 3, "shortest_Å": 2.18, "mean_Å": 2.26}, "Ta": {"count": 5, "shortest_Å": 2.49, "mean_Å": 2.66}}, "charge_e": -0.59, "volume_Å³": 20.6, "moment_μB": 0.0}, "jump_Å": 2.0, "neighbours_left_behind": 6, "other_atoms_that_moved_over_1_Å": ["N 1.1"], "band": [[0.0, 0.0], [0.1, 0.17], [0.1, 0.5], [0.3, 0.47], [0.6, 0.58], [0.9, 0.66], [1.0, 0.57], [1.0, 0.42], [1.2, 0.67], [1.8], [2.0, 1.35]], "other_bands'_tops_eV": ["2.00", "1.96 (unfinished)", "2.00 (unfinished)", "2.21 (unfinished)", "2.56 (unfinished)"], "moved_with_spin": false, "rise_in_the_cell's_pressure_from_start_to_top_GPa": 1.04}, "notes_on_the_results": {"doubts": ["The end lies under 0.05 eV below the top, on the band or in the single points, so the guest may fall straight back."]}}, {"cell": 3, "solution_energy_eV": {"r²SCAN": 2.27, "PBEsol": 1.88, "RPBE": 2.2}, "barrier_eV": {"r²SCAN": 0.8, "PBEsol": 0.6, "RPBE": 0.64}, "top_over_the_element_eV": {"r²SCAN": 3.07, "PBEsol": 2.48, "RPBE": 2.84}, "end_over_start_eV": {"r²SCAN": 0.16, "PBEsol": 0.39, "RPBE": 0.29}, "log10_of_the_hop's_rate_per_s": {"100 °C": {"r²SCAN": 2.0, "PBEsol": 4.8, "RPBE": 4.2, "spread": 2.8}, "400 °C": {"r²SCAN": 7.1, "PBEsol": 8.7, "RPBE": 8.4, "spread": 1.6}}, "in_r²SCAN": {"start's_distance_from_the_void_Å": 0.3, "at_the_start": {"neighbours": {"Al": {"count": 2, "shortest_Å": 2.59, "mean_Å": 2.65}, "N": {"count": 4, "shortest_Å": 2.17, "mean_Å": 2.19}, "Ta": {"count": 7, "shortest_Å": 2.59, "mean_Å": 2.94}}, "charge_e": -0.22, "volume_Å³": 17.7, "moment_μB": 0.0, "atoms_near": "N 0.51 -0.44 2.06; N -1.45 1.64 -0.10; N -0.24 0.26 -2.17; N 1.97 -0.96 -0.23; Ta 2.14 0.70 1.28; Al -1.55 -2.02 -0.49; Al -2.05 0.63 -1.66; Ta 1.97 0.21 -1.93; Ta 1.32 -2.21 1.25; Ta -0.37 2.40 1.57; Ta 0.15 2.48 -1.51; Ta -1.59 -1.17 2.24; N -1.64 1.15 2.68; N -0.65 -2.93 1.63; Al -2.92 1.30 1.27; N 2.99 1.62 -0.49; N -2.88 -0.99 -1.59; N -3.29 -0.46 1.32; Ta -0.28 -1.79 -3.08"}, "host_atoms_displaced_over_1_Å_at_the_start": {"Al": 1}, "rise_in_the_cell's_pressure_on_insertion_GPa": 1.63, "estimated_change_at_a_relaxed_volume_eV": {"solution_energy": -0.05, "barrier": 0.01}, "at_the_top": {"neighbours": {"Al": {"count": 3, "shortest_Å": 2.61, "mean_Å": 2.85}, "N": {"count": 3, "shortest_Å": 2.14, "mean_Å": 2.19}, "Ta": {"count": 7, "shortest_Å": 2.57, "mean_Å": 2.94}}, "charge_e": null, "moment_μB": 0.0, "atoms_near": "N -0.40 1.06 -1.81; N 0.24 0.26 2.18; N 2.22 -0.18 0.08; Ta 1.28 -1.52 1.64; Al -2.05 -1.54 -0.49; Ta 1.82 0.98 -1.62; Al -2.18 1.36 -1.09; Ta 1.86 1.48 1.48; Ta -0.34 -1.01 -2.67; N -1.67 2.56 0.32; Ta -1.75 -0.47 2.49; Al 0.01 -3.13 -0.30; N -0.85 -2.22 2.08; Ta 2.36 -1.99 -0.97; Ta -0.03 3.21 -1.09; N -3.25 -0.12 -1.28"}, "moving_most_across_the_top": "the guest", "at_the_end": {"neighbours": {"Al": {"count": 2, "shortest_Å": 2.46, "mean_Å": 2.49}, "N": {"count": 2, "shortest_Å": 2.22, "mean_Å": 2.23}, "Ta": {"count": 5, "shortest_Å": 2.46, "mean_Å": 2.74}}, "charge_e": null, "moment_μB": 0.0}, "jump_Å": 2.11, "neighbours_left_behind": 7, "other_atoms_that_moved_over_1_Å": ["Al 1.0"], "band": [[0.0, 0.0], [0.2, 0.15], [0.6, 0.68], [0.8, 0.77], [1.4, 0.53], [1.7, 0.4], [2.1, 0.23]], "other_bands'_tops_eV": ["0.77", "0.77", "0.79", "0.79"], "moved_with_spin": false, "rise_in_the_cell's_pressure_from_start_to_top_GPa": -0.2}}], "run_times": ["a search for paths on the learned potential PET-MAD-S 1.6 (113 atoms): 4,495 s on 16 vCPUs (AMD EPYC).", "r²SCAN relaxations and elastic bands in our DFT code, for a guest in a void, 14 runs (113 atoms): 58 to 236 s each on one H100.", "searches for saddles and their ends with a learned potential, and not DFT, 6 runs (113 atoms): 132 to 245 s each on one shared H100.", "searches for lower electronic states, and single points in r²SCAN, PBEsol and RPBE, in our DFT code, 6 runs (113 atoms): 120 to 136 s each on one H100.", "a search for paths on the learned potential PET-MAD-S 1.6, 2 runs (113 atoms): 1,241 to 3,453 s each on 4 vCPUs (AMD EPYC, Intel Xeon).", "r²SCAN relaxation of an element's crystal in our DFT code (2 atoms): 13 s on 8 vCPUs (AMD EPYC).", "PBEsol relaxation of an element's crystal in our DFT code (2 atoms): 9 s on 8 vCPUs (AMD EPYC).", "RPBE relaxation of an element's crystal in our DFT code (2 atoms): 10 s on 8 vCPUs (AMD EPYC).", "searches for lower electronic states, and single points in r²SCAN, PBEsol and RPBE, in our DFT code, 3 runs (112 atoms): 40 to 44 s each on one H200."]}